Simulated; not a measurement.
{"formula": "NH4VP2O7", "space_group": "P2_1/c", "property": "orbital make-up of the electronic states", "method": {"name": "r²SCAN+U (U = 1 eV on V), with Löwdin's projections of the states", "program": "our DFT code", "known_error": "In our tests on eleven compounds of Cr to Ni, VASP's U, which acts on other orbitals than our DFT code's, gave the d states 1 to 9 points more of the valence edge, in one made the lowest empty state another band's, and moved the d states' centre up by up to 0.4 eV and the anion's p down by up to 0.6 in the five where those were compared, while another choice of orbitals often changes a share by 10 to 60% of itself."}, "notes": ["Our DFT code projects the states on free atoms' orbitals, made orthogonal by Löwdin's method, and our own script averages over energy, so counts and shares are approximate.", "A shell's centre is the mean energy of the middle 80% of its filled states, over all its element's atoms, and its marks are the means around their 10% and 90% points. Its count includes its share of the bonds, so a formally empty shell has one too.", "Energies are from the valence-band top, and states are counted down to −12 eV. A shell may have gaps between its marks, so its centre is a mean and needn't be a level. Weight in a distant band can pull a mark far out, and the centre too.", "The U lowers the filled states of the shell that it acts on and raises the empty ones, so these figures depend on its size.", "The shares of the highest filled and the lowest empty state are means over any states that are degenerate with them. Those within 0.3 eV can differ, since a flatter band nearby can outweigh that state.", "The rest of the states lies in shells that aren't named, such as most elements' outer s, or in no orbital, as between the atoms. Most metals' empty p shells aren't projected on, so their neighbours' counts and shares take in part of that weight.", "The remaining notes are on the crystal's structure and ground state.", "In our tests on oxides, the gap in r²SCAN with a U missed measured ones by 0.5 eV on average, and was about as often too wide as too narrow.", "r²SCAN+U can choose the wrong magnetic order, or give one to a crystal that really has none."], "caution": "Some of these results are doubtful; see the notes after them.", "structure": {"cell": {"a": 7.472, "b": 10.155, "c": 8.264, "beta": 106.15}, "sites": [["N", "4e", 0.1861, 0.176, 0.0553], ["H", "4e", 0.1131, 0.2595, 0.0119], ["H", "4e", 0.201, 0.1235, 0.9545], ["H", "4e", 0.1101, 0.1194, 0.1164], ["H", "4e", 0.3162, 0.3029, 0.6362], ["V", "4e", 0.2384, 0.6036, 0.2585], ["P", "4e", 0.1337, 0.5977, 0.8293], ["P", "4e", 0.4391, 0.6319, 0.6875], ["O", "4e", 0.0021, 0.5016, 0.2751], ["O", "4e", 0.0887, 0.7361, 0.7575], ["O", "4e", 0.146, 0.5927, 0.0138], ["O", "4e", 0.3207, 0.6078, 0.5095], ["O", "4e", 0.3349, 0.5578, 0.8093], ["O", "4e", 0.3689, 0.0695, 0.7716], ["O", "4e", 0.4561, 0.7235, 0.2391]], "relaxed_in": "r²SCAN+U (U = 1 eV on V)", "starting_structure": "a calculated one from the Materials Project"}, "values": {"filled_shells": {"N 2p": {"electrons_per_atom": 4.2, "centre_eV": -8.54, "lower_mark_eV": -8.9, "upper_mark_eV": -6.4}, "H 1s": {"electrons_per_atom": 0.5, "centre_eV": -8.65, "lower_mark_eV": -9.0, "upper_mark_eV": -7.9}, "V 3d": {"electrons_per_atom": 3.0, "centre_eV": -2.25, "lower_mark_eV": -7.1, "upper_mark_eV": -0.1}, "P 3p": {"electrons_per_atom": 1.1, "centre_eV": -6.83, "lower_mark_eV": -10.0, "upper_mark_eV": -3.8}, "O 2p": {"electrons_per_atom": 5.0, "centre_eV": -4.51, "lower_mark_eV": -8.2, "upper_mark_eV": -2.3}}, "shares_within_0.3_eV_of_the_valence_band_top_percent": {"V 3d": 76, "O 2p": 21, "P 3p": 1, "the rest": 2}, "shares_within_0.3_eV_of_the_conduction_band_bottom_percent": {"V 3d": 85, "O 2p": 12, "P 3p": 2, "the rest": 2}, "shares_of_the_highest_filled_state_percent": {"V 3d": 72, "O 2p": 25, "P 3p": 1, "the rest": 2}, "shares_of_the_lowest_empty_state_percent": {"V 3d": 87, "O 2p": 8, "P 3p": 3, "the rest": 2}, "other_spins_edge_below_the_valence_band_top_eV": 1.7, "other_spins_edge_above_the_conduction_band_bottom_eV": 1.28, "top_and_bottom_have_opposite_spins": false}, "ground_state": {"method": "r²SCAN+U", "program": "our DFT code", "energy_above_hull_meV_per_atom": 0, "magnetic_order": "ferromagnetic", "kind_of_order_is_decided_in_this_method": false}, "notes_on_the_results": {"notes": ["What a shell has below the lowest energy that is counted, as in the 2s bands of N, O and F, is left out, so its count can be short. That limit may run through a band here, so the marks and centres of P 3p may depend on it.", "The remaining notes are on the crystal's structure and ground state.", "The magnetic order is undecided, since the lowest states are too close to rank with confidence.", "The gap depends on the order: in r²SCAN+U and on the same k-points, another state, with opposed spins and no net moment, has a gap that is 0.07 eV wider.", "The electrons with a U may settle in several states, and this is the lowest that a search found in this cell."]}, "run_times": {"this_property": ["Our DFT code, r²SCAN+U single point with density of states (60 atoms, 48 k-points, 336-point k-mesh for the density of states, spin-polarised): 5.8 min on 16 vCPUs (AMD EPYC)."]}}